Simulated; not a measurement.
{"formula": "CdSe", "space_group": "P6_3mc", "property": "a dopant's or impurity's charge states, levels and formation energy", "of": {"defect": "Nb on Cd's site"}, "series": ["Guests on Cd's site in CdSe (P6_3mc)", "Nb on Cd's site in different crystals"], "results": {"r²SCAN+rVV10": {"method": {"name": "r²SCAN+rVV10 supercell at one k-point, searched from several starting structures in PBEsol, corrected for its size, and set against HSE06's band edges, with the energies of the states that are stable or nearly so from a larger supercell of 96 atoms at four k-points", "program": "VASP 6.6.1 for the supercells and the alignment of the band edges, and our DFT code for the host's permittivities, gap in HSE06 and competing phases, with our own scripts for the search, the relaxations and the size correction", "known_error": "As it's run here, against 33 measured levels of 4d and 5d metals on a site (21 in Si or Ge), this method was 0.18 eV off on average, or 14% of the gap (35% at worst), and mostly too high, where guessing mid-gap is 26% off. Any that it didn't find in the gap (5) count as at its edge. That passed our mark. The tests of the method as it's run here weren't blind: the calculation, and our rules for which values count, were refined after results on those cases had been seen, though nothing was fitted to them. Formation energies were checked only for 8 interstitial 3d metals in Si, and were 0.43 eV (16%) from measured ones on average, and mostly too low.", "formation_energies": "They are VASP's, all raised by 0.02 eV, which is our DFT code's difference from it on single points at a charge of +1, each with its own elements. That is because VASP's PAW files here are lighter."}, "values": {"host_band_gap_in_HSE06_eV": 1.58, "stable_charges": [3, 2, 1, 0], "further_charges_may_be_stable": true, "transition_levels": [{"charges": "+3/+2", "above_valence_band_eV": 0.29, "below_conduction_band_eV": 1.29}, {"charges": "+2/+1", "above_valence_band_eV": 0.67, "below_conduction_band_eV": 0.92}, {"charges": "+1/0", "above_valence_band_eV": null, "below_conduction_band_eV": null}], "formation_energy_with_fermi_level_at_valence_band_top_eV": {"+3": -0.49, "+2": -0.2, "+1": 0.46, "0": null}, "formation_energy_with_fermi_level_in_mid_gap_eV": 1.25, "growth_for_these_energies": {"favours_the_defect": "most", "chemical_potentials_from_elements_at_0_K_eV": {"Nb": -0.47, "Cd": 0.0}, "in_equilibrium_with": ["elemental Cd", "solid Nb₃Se₄ from the Materials Project"]}, "unpaired_electrons": {"+3": 0, "+2": 1, "+1": 2}}, "bader_charges": {"method": "Bader's partition of r²SCAN+rVV10's density in our DFT code, on VASP's structures and spins, in units of e. They are usually much smaller than formal charges.", "by_the_cell's_charge": {"+3": {"guest": 1.79, "atom_that_it_replaces": 0.82, "nearest_neighbours": [{"element": "Se", "count": 4, "mean_charge": -0.78, "in_the_perfect_crystal": -0.82}]}, "+2": {"guest": 1.66, "atom_that_it_replaces": 0.82, "nearest_neighbours": [{"element": "Se", "count": 4, "mean_charge": -0.84, "in_the_perfect_crystal": -0.82}]}, "+1": {"guest": 1.47, "atom_that_it_replaces": 0.82, "nearest_neighbours": [{"element": "Se", "count": 4, "mean_charge": -0.88, "in_the_perfect_crystal": -0.82}]}}}, "second_code": {"method": "Our DFT code repeated the stable states in r²SCAN+rVV10 as single points on VASP's structures and spins, with its own PAW files and its own energies of the elements. It then searched each for a lower electronic state, with the spin free and the atoms held. The structures, the band edges, any change in a larger supercell and any hydrogen-like estimate are taken from the first calculation, so those aren't checked.", "levels_above_valence_band": {"(+3/+2)": {"VASP_eV": 0.29, "dft_eV": 0.31, "difference_as_percent_of_the_gap": 1.1}, "(+2/+1)": {"VASP_eV": 0.67, "dft_eV": 0.67, "difference_as_percent_of_the_gap": 0.3}}, "formation_energy_from_the_elements_in_mid_gap": {"VASP_eV": 0.76, "dft_eV": 0.78, "difference_as_percent": 2.5}, "search_by_charge": {"+3": "It found no state more than 0.05 eV lower.", "+2": "It found no state more than 0.05 eV lower.", "+1": "It found no state more than 0.05 eV lower."}}, "g0w0": {"method": "Our DFT code ran G₀W₀ from r²SCAN, without spin–orbit coupling, on the host's own cell, with a k-mesh of 4×4×3, and on the defect's closed shells, with the supercell's 48 sites and one k-point. A closed shell's quasiparticle gives the level with the atoms held, and our own code corrects that for the cell's size, taking its charge as a point. VASP's energy of the relaxation that follows is added where an electron leaves, and subtracted where one arrives. A level that takes several electrons at once is the mean of its steps. These levels weren't converged in the cell's size or checked against measurements, and a d or f level can depend strongly on the functional from which G₀W₀ starts.", "host's_gap_eV": 1.81, "levels": {"(+3/+2)": {"r²SCAN+rVV10's_level_as_percent_of_HSE06's_gap": 18, "G₀W₀'s_level_above_its_valence_band_eV": 0.52, "as_percent_of_its_gap": 29, "steps": [{"from_charge": 3, "to_charge": 2, "G₀W₀'s_level_with_the_atoms_held_eV": 0.75, "r²SCAN+rVV10's_relaxation_energy_eV": 0.24, "change_in_a_larger_supercell_eV": 0.01}]}}}}, "HSE06": {"method": {"name": "HSE06 supercell at one k-point, with the atoms relaxed from where r²SCAN+rVV10 left them after a search in PBEsol, and corrected for its size, with r²SCAN+rVV10's changes of energy in a larger supercell of 96 atoms at four k-points", "program": "Our DFT code, after the semilocal runs in VASP 6.6.1, with our own scripts for the search, the relaxations and the size correction", "known_error": "As it's run here, against 33 measured levels of 4d and 5d metals on a site (21 in Si or Ge), this method was 0.12 eV off on average, or 10% of the gap (32% at worst), and mostly too high, where guessing mid-gap is 26% off. Any that it didn't find in the gap (6) count as at its edge. That passed our mark. The tests of the method as it's run here weren't blind: the calculation, and our rules for which values count, were refined after results on those cases had been seen, though nothing was fitted to them."}, "values": {"host_band_gap_eV": 1.58, "stable_charges": [3, 2, 1, 0], "further_charges_may_be_stable": true, "transition_levels": [{"charges": "+3/+2", "above_valence_band_eV": 0.22, "below_conduction_band_eV": 1.36}, {"charges": "+2/+1", "above_valence_band_eV": 0.6, "below_conduction_band_eV": 0.99}, {"charges": "+1/0", "above_valence_band_eV": null, "below_conduction_band_eV": null}], "capture_of_a_carrier": {"check_of_the_relaxation_energy": {"method": "r²SCAN+rVV10 in VASP, on its own structures, corrected for each cell's size", "in_the_first_supercell_at_one_k_point_eV": 0.29, "in_96_atoms_with_four_k_points_eV": 0.27}, "charge_before": 2, "captures": "electron", "zero_phonon_line_eV": 0.99, "relaxation_energy_eV": 0.3, "mean_phonon_energy_meV": 23, "huang_rhys_factor": 13.0, "classical_barrier_to_nonradiative_capture_eV": 0.39, "emission_peak_if_radiative_eV": 0.69, "emission_width_at_300_K_eV": 0.3}}}, "DD-RSH-CAM": {"method": {"name": "DD-RSH-CAM supercell at one k-point, with the atoms relaxed from where r²SCAN+rVV10 left them after a search in PBEsol, and corrected for its size, with r²SCAN+rVV10's changes of energy in a larger supercell of 96 atoms at four k-points", "program": "Our DFT code, after the semilocal runs in VASP 6.6.1, with our own scripts for the search, the relaxations and the size correction", "known_error": "As it's run here, against 31 measured levels of 4d and 5d metals on a site (21 in Si or Ge), this method was 0.17 eV off on average, or 13% of the gap (32% at worst), and mostly too high, where guessing mid-gap is 25% off. Any that it didn't find in the gap (6) count as at its edge. That passed our mark. It gave no value for 2 more. The tests of the method as it's run here weren't blind: the calculation, and our rules for which values count, were refined after results on those cases had been seen, though nothing was fitted to them."}, "values": {"host_band_gap_eV": 2.1, "stable_charges": [3, 2, 1, 0], "further_charges_may_be_stable": true, "transition_levels": [{"charges": "+3/+2", "above_valence_band_eV": 0.35, "below_conduction_band_eV": 1.75}, {"charges": "+2/+1", "above_valence_band_eV": 0.72, "below_conduction_band_eV": 1.38}, {"charges": "+1/0", "above_valence_band_eV": null, "below_conduction_band_eV": null}], "capture_of_a_carrier": {"check_of_the_relaxation_energy": {"method": "r²SCAN+rVV10 in VASP, on its own structures, corrected for each cell's size", "in_the_first_supercell_at_one_k_point_eV": 0.29, "in_96_atoms_with_four_k_points_eV": 0.27}, "charge_before": 2, "captures": "electron", "zero_phonon_line_eV": 1.38, "relaxation_energy_eV": 0.34, "mean_phonon_energy_meV": 24, "huang_rhys_factor": 13.9, "classical_barrier_to_nonradiative_capture_eV": 0.81, "emission_peak_if_radiative_eV": 1.04, "emission_width_at_300_K_eV": 0.32}}}}, "formation_energy_from_the_elements_in_mid_gap": {"about": "The guest comes from its element at 0 K, and any atom that it replaces returns to its own, so no compound limits their chemical potentials. The Fermi level is in the middle of HSE06's gap, and each method has its own lowest charge there. The elements have r²SCAN's structures and magnetic orders in each method, but for weak moments and moves worth under 0.05 eV, and any change that r²SCAN found in a larger supercell is added in each. Unless it's noted otherwise, the r²SCAN and rev-vdW-DF2 values are VASP's, shifted by our DFT code's difference from it on single points in r²SCAN. The HSE06 value comes from the same code and supercells as its levels, with no dispersion forces. The rev-vdW-DF2 value comes from single points in VASP on r²SCAN's structures and spins, at each charge within 0.5 eV of the lowest in r²SCAN. HSE06's and rev-vdW-DF2's formation energies haven't been checked against measurements. The charge in mid-gap is +1 in r²SCAN+rVV10, +2 in rev-vdW-DF2.", "r²SCAN+rVV10": {"program": "VASP, shifted towards our DFT code", "charge": 1, "energy_eV": 0.78}, "HSE06": {"no_value": "It isn't settled in this method."}, "rev-vdW-DF2": {"program": "VASP, shifted towards our DFT code", "charge": 2, "energy_eV": 0.98}, "agreement": {"on_the_sign": "they agree", "spread_eV": 0.2, "spread_as_percent_of_the_mean_size": 23}}, "explaining_quantities": {"about": "These are for the first supercell, and the charges that came out stable, except those whose energy is only an estimate. Each functional relaxes from the last one's structure, and stops once it's predicted to gain under 8 meV more (16 in r²SCAN, after its first step), so distances may be a few hundredths of an Å off its own minimum, or still the last one's. One k-point can split bonds that should be equal, by as much as 6% for a soft centre in a narrow gap, and so a splitting of that size doesn't show a real distortion. A guest's move off its site may be false too. Orbitals are Kohn–Sham ones at the supercell's one k-point, which misses the band edges, and count from that functional's own valence-band top with no correction for the cell's charge, so they aren't transition levels. The nearest atoms needn't all be bonded.", "host_band_edges_on_r²SCAN+rVV10's_structure_with_the_mean_potentials_aligned": {"r²SCAN+rVV10": {"valence_band_top_eV": 0.0, "conduction_band_bottom_eV": 1.07}, "HSE06": {"valence_band_top_eV": -0.29, "conduction_band_bottom_eV": 1.3}}, "host_static_permittivity_in_r²SCAN_principal_values": [9.4, 9.4, 9.9], "r²SCAN+rVV10": {"moments_and_shares": "within VASP's atomic spheres", "nearest_atoms_of_the_replaced_atom_Å": {"Se": [2.64, 2.64, 2.64, 2.65]}, "by_charge": {"+3": {"no_atom_moved_in_this_functional": true, "nearest_atoms_Å": {"Se": [2.43, 2.44, 2.44, 2.44]}, "guest_off_its_site_Å": 0.02, "largest_move_of_a_host_atom_Å": 0.23, "the_cell's_moment_μB": 0, "highest_filled_orbital": {"eV": -0.36, "percent_on_the_guest": 1}, "lowest_empty_orbital": {"eV": 0.9, "percent_on_the_guest": 70}}, "+2": {"no_atom_moved_in_this_functional": true, "nearest_atoms_Å": {"Se": [2.48, 2.48, 2.48, 2.48]}, "guest_off_its_site_Å": 0.02, "largest_move_of_a_host_atom_Å": 0.18, "the_cell's_moment_μB": 1, "moment_on_the_guest_μB": 0.74, "highest_filled_orbital": {"eV": 0.54, "percent_on_the_guest": 67}, "lowest_empty_orbital": {"eV": 0.97, "percent_on_the_guest": 71}}, "+1": {"nearest_atoms_Å": {"Se": [2.56, 2.56, 2.56, 2.57]}, "guest_off_its_site_Å": 0.04, "largest_move_of_a_host_atom_Å": 0.11, "the_cell's_moment_μB": 2, "moment_on_the_guest_μB": 1.43, "highest_filled_orbital": {"eV": 0.72, "percent_on_the_guest": 72}, "lowest_empty_orbital": {"eV": 1.91, "percent_on_the_guest": 32}}}}, "HSE06": {"moments_and_shares": "Hirshfeld's and Voronoi's, in our DFT code", "nearest_atoms_of_the_replaced_atom_Å": {"Se": [2.64, 2.64, 2.64, 2.65]}, "by_charge": {"+3": {"nearest_atoms_Å": {"Se": [2.42, 2.42, 2.42, 2.43]}, "guest_off_its_site_Å": 0.02, "largest_move_of_a_host_atom_Å": 0.24, "the_cell's_moment_μB": 0, "highest_filled_orbital": {"eV": -0.38, "percent_on_the_guest": 1}, "lowest_empty_orbital": {"eV": 1.52, "percent_on_the_guest": 55}}, "+2": {"nearest_atoms_Å": {"Se": [2.48, 2.49, 2.49, 2.49]}, "guest_off_its_site_Å": 0.02, "largest_move_of_a_host_atom_Å": 0.17, "the_cell's_moment_μB": 1, "moment_on_the_guest_μB": 0.83, "highest_filled_orbital": {"eV": 0.3, "percent_on_the_guest": 50}, "lowest_empty_orbital": {"eV": 1.58, "percent_on_the_guest": 59}}, "+1": {"no_atom_moved_in_this_functional": true, "nearest_atoms_Å": {"Se": [2.56, 2.56, 2.56, 2.57]}, "guest_off_its_site_Å": 0.04, "largest_move_of_a_host_atom_Å": 0.11, "the_cell's_moment_μB": 2, "moment_on_the_guest_μB": 1.64, "highest_filled_orbital": {"eV": 0.51, "percent_on_the_guest": 56}, "lowest_empty_orbital": {"eV": 2.46, "percent_on_the_guest": 19}}}}, "DD-RSH-CAM": {"moments_and_shares": "Hirshfeld's and Voronoi's, in our DFT code", "nearest_atoms_of_the_replaced_atom_Å": {"Se": [2.64, 2.64, 2.64, 2.65]}, "by_charge": {"+3": {"nearest_atoms_Å": {"Se": [2.41, 2.41, 2.41, 2.42]}, "guest_off_its_site_Å": 0.02, "largest_move_of_a_host_atom_Å": 0.25, "the_cell's_moment_μB": 0, "highest_filled_orbital": {"eV": -0.39, "percent_on_the_guest": 1}, "lowest_empty_orbital": {"eV": 1.98, "percent_on_the_guest": 54}}, "+2": {"nearest_atoms_Å": {"Se": [2.47, 2.47, 2.48, 2.48]}, "guest_off_its_site_Å": 0.02, "largest_move_of_a_host_atom_Å": 0.19, "the_cell's_moment_μB": 1, "moment_on_the_guest_μB": 0.84, "highest_filled_orbital": {"eV": 0.15, "percent_on_the_guest": 45}, "lowest_empty_orbital": {"eV": 2.05, "percent_on_the_guest": 58}}, "+1": {"nearest_atoms_Å": {"Se": [2.54, 2.54, 2.54, 2.55]}, "guest_off_its_site_Å": 0.03, "largest_move_of_a_host_atom_Å": 0.12, "the_cell's_moment_μB": 2, "moment_on_the_guest_μB": 1.64, "highest_filled_orbital": {"eV": 0.37, "percent_on_the_guest": 51}, "lowest_empty_orbital": {"eV": 3.0, "percent_on_the_guest": 17}}}}}, "structure": {"host": {"relaxed_in": "r²SCAN+rVV10", "relaxed_by": "our DFT code", "cell": {"a": 4.316, "c": 7.043}, "sites": [["Cd", "2b", "1/3", "2/3", 0], ["Se", "2b", "1/3", "2/3", 0.3757]], "starting_structure": "a measured one from the Crystallography Open Database"}, "defect_in_r²SCAN+rVV10": {"supercell_vectors_Å": [[8.633, 0.0, -7.043], [-4.316, 7.476, -7.043], [4.316, 7.476, 7.043]], "the_16_nearest_atoms_from_the_guest_by_charge_Å": {"+3": [["Se", 0.01, -0.02, 2.43], ["Se", 1.99, -1.16, -0.8], ["Se", 0.01, 2.3, -0.81], ["Se", -2.0, -1.15, -0.79], ["Cd", -0.02, 2.58, 3.54], ["Cd", 0.02, 2.47, -3.63], ["Cd", -2.24, -1.31, 3.55], ["Cd", -2.16, -1.25, -3.63], ["Cd", 2.15, -1.26, -3.63], ["Cd", 2.26, 3.78, 0.07], ["Cd", 4.41, 0.07, 0.04], ["Cd", -4.41, 0.06, 0.07], ["Cd", -2.27, 3.79, 0.03], ["Cd", -2.15, -3.85, 0.03], ["Cd", 2.28, -1.3, 3.56], ["Se", 0.0, -0.02, -4.42]], "+2": [["Se", 2.02, -1.2, -0.78], ["Se", -0.03, 2.34, -0.81], ["Se", 0.0, -0.01, 2.48], ["Se", -2.04, -1.15, -0.82], ["Cd", 0.02, 2.46, -3.57], ["Cd", -2.16, -1.24, -3.56], ["Cd", -2.19, -1.28, 3.53], ["Cd", 2.14, -1.25, -3.57], ["Cd", -0.01, 2.54, 3.53], ["Cd", 4.36, 0.04, 0.02], ["Cd", 2.22, 3.75, 0.06], ["Cd", -2.24, 3.76, 0.03], ["Cd", 2.14, -3.82, 0.07], ["Cd", -4.38, 0.04, 0.07], ["Cd", -2.16, -3.81, 0.03], ["Cd", 2.23, -1.28, 3.55]], "+1": [["Se", 0.01, 2.43, -0.81], ["Se", -2.1, -1.21, -0.82], ["Se", 2.1, -1.21, -0.81], ["Se", 0.01, 0.01, 2.57], ["Cd", -2.14, -1.23, -3.52], ["Cd", 0.03, 2.49, -3.51], ["Cd", 2.16, -1.25, -3.51], ["Cd", -4.33, 0.02, 0.06], ["Cd", -2.16, -1.25, 3.55], ["Cd", -2.14, -3.77, 0.03], ["Cd", -2.19, 3.76, 0.03], ["Cd", 2.21, 3.75, 0.07], ["Cd", 2.16, -3.77, 0.07], ["Cd", 2.2, -1.24, 3.54], ["Cd", 4.35, 0.02, 0.04], ["Cd", 0.0, 2.53, 3.55]]}}}, "notes": {"on all the methods": ["Charges from +3 to −3 were calculated, in a supercell of 48 atoms whose images lie 11.1 Å apart. There, at one mean-value k-point, away from Γ, VASP relaxed 52 defect structures with PBEsol, and then, with r²SCAN+rVV10, the best at each charge that the defect held. A relaxation stops, often at its first step in the second functional, once it is predicted to gain under 4 meV more in the first or 8 meV in the second (16 after its first step), and that gain is counted. One that runs out of steps may have up to 50 meV left. The size correction (after Kumagai and Oba) uses a static permittivity of 9.4 to 10.0 by axis. Of the structures in PBEsol, 20 began from random distortions, at charges of +3, +2 and +1. Where PBEsol left other forms near the best there, the lowest few were relaxed in r²SCAN+rVV10 too. That stage found no clearly lower state that is counted.", "Only the nearest neighbours are listed, so longer bonds may be left out.", "Every value leaves out spin–orbit coupling, which in r²SCAN+rVV10 narrows the host's gap by 0.12 eV (11%).", "The host was relaxed with its symmetry kept. On a coarser k-mesh that both codes took, VASP's gap with the supercell's PAW files differs from our DFT code's in HSE06 by −0.005 eV (−0.3%), and in DD-RSH-CAM by +0.011 eV (+0.5%).", "DD-RSH-CAM's share of exact exchange comes from the electronic permittivity in r²SCAN, and wasn't made self-consistent. Fitted to the screening in the random-phase approximation on r²SCAN's bands, its inverse range is 1.19 Å⁻¹.", "The search can still miss a lower structure. In 91 settled defects of a random sample, twelve further random starting structures at each charge that they held lowered the least energy at some Fermi level by over 0.1 eV in 11, in r²SCAN's first supercell. The median of those falls was 0.4 eV (17% of the gap), and the largest 1.9 eV. Counting unstable charges too, 27 of 424 states fell by over 0.1 eV. This record's values include no such further random structures.", "To scale any error here, 0.1 eV is 6.3% of this crystal's gap in HSE06. The tests and other runs of ours that the methods' notes cite mostly used earlier builds of the programs."], "on r²SCAN+rVV10": ["Aligned by the mean electrostatic potential, HSE06's valence-band top lies 0.29 eV below r²SCAN+rVV10's, and its conduction-band bottom 0.22 eV above r²SCAN+rVV10's, whose gap is 1.07 eV with the supercell's settings. Unless it is said below, a deep level stays put while those edges move, so its depth changes by that edge's shift.", "With r²SCAN+rVV10, VASP also relaxed the states that are stable or nearly so in a larger supercell, of 96 atoms whose images lie 14.1 Å apart, and corrected them likewise. That changed their energies by +0.01 eV at +3, +0.02 eV at +2 and +0.01 eV at +1. In that cell they and the perfect crystal were last relaxed with four k-points in place of one, which by itself changed their energies by up to 0.01 eV. The results include those changes, while the structures and the relaxation that follows a capture are the first cell's. Any other charge takes the change of the nearest one that was repeated. Counting from the valence-band top, the first cell alone gave (+3/+2) at 0.28 eV; (+2/+1) at 0.67 eV; (+1/0) not settled.", "The level (+1/0) isn't given: a further electron may well be held like the one before it, but this method can't show how deeply. It isn't known whether the defect can turn negative.", "At a charge of +3, it has 4 Se at 2.44 Å, where Cd had 4 Se at 2.64 Å. At a charge of +2, with one unpaired electron and 88% of the atoms' spin on one Nb, it has 4 Se at 2.48 Å, where Cd had 4 Se at 2.64 Å. At a charge of +1, with two unpaired electrons and 89% of the atoms' spin on one Nb, it has 4 Se at 2.56 Å, where Cd had 4 Se at 2.64 Å.", "At a charge of +2 the defect can capture an electron from the conduction-band bottom, which frees 0.92 eV. The atoms then move, by 2.2 amu^½ Å in mass-weighted distance, and give 0.29 eV to phonons, so the emission peaks at 0.63 eV. Of that relaxation, 0.07 eV is the correction for the cell's size, mostly for the ions' polarisation beyond it. The motion and its forces are only those within the cell. By the forces that set off that motion, the phonons' mean energy is 24 meV, and so the Huang–Rhys factor is 12. That makes the band 0.19 eV wide at half its height in the cold, and 0.30 eV at 300 K. The two states' parabolas cross 0.34 eV up, which is the classical barrier to capture without light. Any error in HSE06's gap passes into these energies. Stiff modes rule the phonons' mean energy, so the Huang–Rhys factor is a lower bound. This isn't the light of a transition within Nb's own d or f shells, which wasn't calculated. In our tests of an earlier version of this method in GaN, emission peaks were 0.15 to 0.9 eV too low, or 4 to 26% of its gap.", "Where Nb has a partly filled d or f shell, its levels are less sure, since r²SCAN misplaces such a shell. That near the valence-band top, and at so high a charge, (+3/+2) may not lie in the gap at all, given the error of the correction for the cell's size.", "These numbers aren't settled, and are only for information. With the Fermi level at the valence-band top, the formation energy came out at 2.03 eV or less at a charge of 0. A bound isn't a run's energy, but that of the next charge with a weakly bound carrier added.", "No formation energy is given at a charge of −1, where the spin that lay lowest in PBEsol had some of its charge in a band, so that the one that was kept may be an excited state.", "With the Fermi level less than 0.16 eV above the valence-band top its energy is below zero, so it would form until it had pushed the Fermi level back.", "The size correction reaches 1.8 eV in the first supercell, so the energy at a charge of +3 is less sure.", "The chemical potentials rest on energies at 0 K in r²SCAN+rVV10, by our DFT code, of the elements, the host and any competing phases, each relaxed within its symmetry and searched for lower magnetic states in small cells. Those phases were picked from lists of known and predicted crystals by earlier calculations and learned potentials' estimates, so one may have been missed. Unmeasured cells that seem to be only the host with a little of the guest weren't counted."], "on HSE06": ["Our DFT code then relaxed the perfect cell and six of the defect's structures in HSE06, on the same lattice but without dispersion forces. The perfect cell's atoms hardly moved. The valence-band top and the gap of 1.58 eV are HSE06's by our DFT code for the crystal's own cell, whose atoms were relaxed likewise, but on a k-mesh and with its symmetry kept. That hardly changed the gap.", "At each structure's end our DFT code searched for a lower electronic state, with the net spin free. The atoms were held in that search, so it can miss a state that is lower only once they have moved. At a charge of −1 it found a state 0.70 eV lower, with a net moment of 2.0 μB, which isn't counted, since a carrier is in a band or a wide orbital there, which gains too much by exchange with itself in so small a cell.", "With r²SCAN+rVV10, VASP also relaxed the states that are stable or nearly so in a larger supercell, of 96 atoms whose images lie 14.1 Å apart, and corrected them likewise. That changed their energies by +0.01 eV at +3, +0.02 eV at +2 and +0.01 eV at +1. In that cell they and the perfect crystal were last relaxed with four k-points in place of one, which by itself changed their energies by up to 0.01 eV. HSE06 wasn't run in that cell, and its energies at those charges are given the same changes. Any other charge takes the change of the nearest one that was repeated.", "As the Fermi level rises through the gap, the defect's charge goes from +3 to +2, then +1, then 0. (+3/+2) lies 0.22 eV above the valence-band top and 1.36 eV below the conduction-band bottom. (+2/+1) lies 0.60 eV above the valence-band top and 0.99 eV below the conduction-band bottom. (+1/0) isn't settled: at a charge of 0, a further electron may well be held like the one before it, but this method can't show by how much. It isn't known whether the defect can turn negative.", "Counting from the valence-band top, the study from r²SCAN+rVV10's energies, in the same gap, has (+3/+2) at 0.29 eV; (+2/+1) at 0.66 eV; (+1/0) not settled.", "At a charge of +3, it has 4 Se at 2.42 Å, where Cd had 4 Se at 2.64 Å. At a charge of +2, with one unpaired electron and 83% of the atoms' spin on one Nb, it has 4 Se at 2.49 Å, where Cd had 4 Se at 2.64 Å. At a charge of +1, with two unpaired electrons and 82% of the atoms' spin on one Nb, it has 4 Se at 2.56 Å, where Cd had 4 Se at 2.64 Å.", "The defect's own relaxation in HSE06 gained 0.02 eV at +3, 0.01 eV at +2, 0.00 eV at +1, 0.07 eV at 0 and 0.00 eV at −1.", "At a charge of +2 the defect can capture an electron from the conduction-band bottom, which frees 0.99 eV. The atoms then move, by 2.4 amu^½ Å in mass-weighted distance, and give 0.30 eV to phonons, so the emission peaks at 0.69 eV. Of that relaxation, 0.07 eV is the correction for the cell's size, mostly for the ions' polarisation beyond it. The motion and its forces are only those within the cell. By the forces that set off that motion, the phonons' mean energy is 23 meV, and so the Huang–Rhys factor is 13. That makes the band 0.20 eV wide at half its height in the cold, and 0.30 eV at 300 K. The two states' parabolas cross 0.39 eV up, which is the classical barrier to capture without light. Any error in HSE06's gap passes into these energies. Stiff modes rule the phonons' mean energy, so the Huang–Rhys factor is a lower bound. This isn't the light of a transition within Nb's own d or f shells, which wasn't calculated. This hybrid's light, as it's calculated here, wasn't checked against measurement.", "Where Nb has a partly filled d or f shell, its levels are less sure, since its starting structures and spins come from semilocal functionals, and a hybrid too can misplace such a shell. That near the valence-band top, and at so high a charge, (+3/+2) may not lie in the gap at all, given the error of the correction for the cell's size.", "These further numbers aren't settled. By HSE06's own states, at +3, +2, +1, 0 and −1, (+1/0) lies 0.56 eV inside the conduction band."], "on DD-RSH-CAM": ["Our DFT code then relaxed the perfect cell and six of the defect's structures in DD-RSH-CAM, on the same lattice but without dispersion forces. The perfect cell's atoms hardly moved. The valence-band top and the gap of 2.10 eV are DD-RSH-CAM's by our DFT code for the crystal's own cell, whose atoms were relaxed likewise, but on a k-mesh and with its symmetry kept. That hardly changed the gap. DD-RSH-CAM's share of exact exchange falls from 100% at short range to 16% at long range, which is the inverse of the crystal's electronic permittivity, and is half way between at 0.4 Å.", "At each structure's end our DFT code searched for a lower electronic state, with the net spin free. The atoms were held in that search, so it can miss a state that is lower only once they have moved. At a charge of −1 it found a state 0.84 eV lower, with a net moment of 2.0 μB, which isn't counted, since a carrier is in a band or a wide orbital there, which gains too much by exchange with itself in so small a cell.", "With r²SCAN+rVV10, VASP also relaxed the states that are stable or nearly so in a larger supercell, of 96 atoms whose images lie 14.1 Å apart, and corrected them likewise. That changed their energies by +0.01 eV at +3, +0.02 eV at +2 and +0.01 eV at +1. In that cell they and the perfect crystal were last relaxed with four k-points in place of one, which by itself changed their energies by up to 0.01 eV. DD-RSH-CAM wasn't run in that cell, and its energies at those charges are given the same changes. Any other charge takes the change of the nearest one that was repeated.", "As the Fermi level rises through the gap, the defect's charge goes from +3 to +2, then +1, then 0. (+3/+2) lies 0.35 eV above the valence-band top and 1.75 eV below the conduction-band bottom. (+2/+1) lies 0.72 eV above the valence-band top and 1.38 eV below the conduction-band bottom. (+1/0) isn't settled: at a charge of 0, a further electron may well be held like the one before it, but this method can't show by how much. It isn't known whether the defect can turn negative.", "Counting from the valence-band top, the study from r²SCAN+rVV10's energies, in HSE06's gap of 1.6 eV, has (+3/+2) at 0.29 eV; (+2/+1) at 0.66 eV; (+1/0) not settled. That puts (+3/+2) 1.29 eV and (+2/+1) 0.92 eV below HSE06's conduction-band bottom.", "At a charge of +3, it has 4 Se at 2.41 Å, where Cd had 4 Se at 2.64 Å. At a charge of +2, with one unpaired electron and 84% of the atoms' spin on one Nb, it has 4 Se at 2.48 Å, where Cd had 4 Se at 2.64 Å. At a charge of +1, with two unpaired electrons and 82% of the atoms' spin on one Nb, it has 4 Se at 2.54 Å, where Cd had 4 Se at 2.64 Å.", "The defect's own relaxation in DD-RSH-CAM gained 0.03 eV at +3, 0.01 eV at +2, 0.00 eV at +1, 0.12 eV at 0 and 0.00 eV at −1.", "At a charge of +2 the defect can capture an electron from the conduction-band bottom, which frees 1.38 eV. The atoms then move, by 2.4 amu^½ Å in mass-weighted distance, and give 0.34 eV to phonons, so the emission peaks at 1.04 eV. Of that relaxation, 0.07 eV is the correction for the cell's size, mostly for the ions' polarisation beyond it. The motion and its forces are only those within the cell. By the forces that set off that motion, the phonons' mean energy is 24 meV, and so the Huang–Rhys factor is 14. That makes the band 0.21 eV wide at half its height in the cold, and 0.32 eV at 300 K. The two states' parabolas cross 0.81 eV up, which is the classical barrier to capture without light. Any error in DD-RSH-CAM's gap passes into these energies. Stiff modes rule the phonons' mean energy, so the Huang–Rhys factor is a lower bound. This isn't the light of a transition within Nb's own d or f shells, which wasn't calculated. This hybrid's light, as it's calculated here, wasn't checked against measurement.", "Where Nb has a partly filled d or f shell, its levels are less sure, since its starting structures and spins come from semilocal functionals, and a hybrid too can misplace such a shell.", "These further numbers aren't settled. By DD-RSH-CAM's own states, at +3, +2, +1, 0 and −1, (+1/0) lies 0.33 eV inside the conduction band."]}, "run_times": ["HSE06 single point, with a search for lower states, in our DFT code, 2 runs (48 atoms): 189 to 423 s each on 8 vCPUs (AMD EPYC, Intel Xeon).", "HSE06 relaxation, with a search for lower states, in our DFT code, 7 runs (48 atoms): 92 to 1,805 s each on 8 vCPUs (AMD EPYC, Intel Xeon).", "HSE06 band edges of the host in our DFT code (4 atoms): 6 s on 16 vCPUs (AMD EPYC).", "HSE06 relaxation of the host's own cell in our DFT code (4 atoms): 55 s on 8 vCPUs (Intel Xeon).", "DD-RSH-CAM single point, with a search for lower states, in our DFT code, 2 runs (48 atoms): 236 to 410 s each on 8 vCPUs (AMD EPYC, Intel Xeon).", "DD-RSH-CAM relaxation, with a search for lower states, in our DFT code, 7 runs (48 atoms): 107 to 4,303 s each on 8 vCPUs (AMD EPYC, Intel Xeon).", "DD-RSH-CAM band edges of the host in our DFT code (4 atoms): 9 s on 16 vCPUs (AMD EPYC).", "DD-RSH-CAM relaxation of the host's own cell in our DFT code (4 atoms): 51 s on 8 vCPUs (Intel Xeon).", "HSE06 single point of a reference in our DFT code, 2 runs (1 to 2 atoms): 17 to 20 s each on 8 vCPUs (AMD EPYC).", "r²SCAN+rVV10 single point, with a search for lower states, in our DFT code, 4 runs (48 atoms): 43 to 231 s each on 8 vCPUs (AMD EPYC, Intel Xeon).", "r²SCAN+rVV10 single point of a reference in our DFT code, 2 runs (1 to 2 atoms): 3 to 4 s each on 8 vCPUs (AMD EPYC).", "G₀W₀ of the host in our DFT code (4 atoms): 16 s on 16 vCPUs (AMD EPYC).", "G₀W₀ of a doped supercell in our DFT code (48 atoms): 100 s on 16 vCPUs (Intel Xeon)."]}